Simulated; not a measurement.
{"formula": "Pb2Bi2Te5", "space_group": "P-3m1", "property": "optical response and colour of a metal", "method": {"name": "r²SCAN+rVV10", "program": "dft", "known_error": "In our tests on 21 metals, its reflectance near 633 nm missed the measured one by 4 percentage points in the median, but by 19 to 28 in copper, TiN and AuAl₂, and in an earlier test by 38 in VN."}, "notes": ["The spectrum is that of independent particles, without local fields or spin–orbit coupling. The free electrons' damping isn't calculated, but taken as 0.1 eV. The transitions between bands are smeared by 0.1 eV, and their lifetimes, which would smooth peaks and dips, are left out.", "A reflectance is a flat surface's at normal incidence, and the colour is that of its mirror reflection in daylight. They and ε are means over polarisations. The film is free-standing and has that mean ε, and the sunlight is AM1.5G. The sphere is far smaller than the wavelength, and a value for a range is a mean over photon energy.", "Local fields would change ε most for light polarised perpendicular to its layers."], "caution": "Some of these results are doubtful; see the notes after them.", "values": {"unscreened_plasma_energy_of_free_electrons_eV": null, "polarisation_of_plasmon_and_onset": "none, as they are those of the mean ε", "lowest_plasmon_eV": null, "interband_onset_eV": null, "reflectance_percent": {"450 nm": 67, "550 nm": 59, "633 nm": 58, "650 nm": 57}, "permittivity_at_633_nm": {"ε1": 15, "ε2": 34}, "interband_ε2": {"0.5 eV": 26, "0.75 eV": 22, "1 eV": 22, "1.25 eV": 24, "1.5 eV": 22, "2 eV": 35, "3 eV": 16, "5 eV": 4.5}, "colour_CIELAB": {"L*": 82, "a*": 1, "b*": -6, "C*": 6}, "sunlight_absorbed_by_an_opaque_piece_percent": 43, "daylight_through_a_10_nm_film_percent": 12, "width_of_hyperbolic_range_eV": 0.0, "absorption_of_a_small_sphere_in_water_um2_per_um3": {"400 to 700 nm": 9.0, "700 to 1350 nm": 3.1}, "mean_interband_ε2_from_800_to_2500_nm": 23}, "structure": {"cell": {"a": 4.455, "c": 18.454}, "sites": [["Pb", "2c", 0, 0, 0.3368], ["Bi", "2d", "1/3", "2/3", 0.1081], ["Te", "1a", 0, 0, 0], ["Te", "2d", "1/3", "2/3", 0.4227], ["Te", "2d", "1/3", "2/3", 0.8005]], "relaxed_in": "r²SCAN+rVV10", "starting_structure": "a calculated one from the Materials Project"}, "ground_state": {"method": "r²SCAN+rVV10", "program": "dft", "energy_above_hull_meV_per_atom": 68, "magnetic_order": "none"}, "notes_on_the_results": {"notes": ["In this method it is a semimetal, whose few free carriers depend on how the Fermi level is smeared. Their plasma energy comes out about 1.0 eV (1.1 across c and 0.6 along c), which is too rough to count as a value, and the plasmon gets none either.", "Up to 8 eV, the mean ε₂ of the transitions between bands has local peaks of 36 at 2.0 eV and 4.8 at 7.4 eV. It is already over 1 at 0.3 eV, the lowest energy that is looked at, so no onset is given.", "At 633 nm, depending on the polarisation, it reflects 60% across c and 55% along c, a contrast of 5 points.", "The absorption of a small sphere of it in water has no strong, clear peak between 0.5 and 5 eV, but rises to 118 μm² per μm³ by 5 eV. The sphere's plasmon needs ε₁ near −3.5 and a small ε₂.", "From 6.43 eV to 7.11 eV, ε₁ is negative for one polarisation and positive for another, and that is the widest of several such stretches. But to count as hyperbolic it has to be larger in size than ε₂ in both, and no such range is 0.05 eV wide. Within that stretch it comes nearest at 6.78 eV, where ε is −0.57 + 3.6i across c and 0.51 + 3.2i along c.", "The remaining notes are on the crystal's structure and ground state.", "Another structure of this formula, one from Alexandria in space group P-3m1 too but with its atoms arranged differently, lies 60 meV per atom below the crystal.", "The ground state's bands, in r²SCAN+rVV10, touch or overlap only slightly, and that functional can close a real gap.", "Spin–orbit coupling takes the ground state's density of states at the Fermi level from 0.07 to 0.04 per eV per atom."]}, "run_times": {"this_property": ["r²SCAN+rVV10 single point with independent-particle optics (9 atoms, 144 k-points, 84 empty bands): 20 min on 4 vCPUs (AMD EPYC)."]}}